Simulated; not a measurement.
{"formula": "Co2AlB2", "space_group": "Cmmm", "property": "relaxed structure and formation energy", "method": {"name": "r²SCAN", "program": "dft", "known_error": "On magnetic metals in our tests, it missed measured formation enthalpies by 0.08 eV per atom and volumes by 2% on average. Its competing phases and elements may have used one too. Put on one zero, their energies agreed within 0.13 meV per atom in nine of ten, but about one magnetic run in fifty ended in another state."}, "notes": ["A learned potential took the relaxation's first steps, and DFT finished it. No distortion of lower symmetry was looked for, except any that an order of spins or orbitals brings, so the crystal may be unstable against one.", "The hull is built from a list of measured and predicted phases of these elements, in the same method. Most of those were relaxed by a learned potential and then loosely by DFT, which in a few left the potential's cell as it was.", "In our tests the cohesive energies of 22 transition metals missed by 0.4 eV per atom on average, and a compound carries its elements' errors in proportion.", "The states at the Fermi level are averaged over about 0.1 eV.", "Our list of phases has no other structure of this formula, so none was compared.", "r²SCAN puts the magnetic metals Cr, Fe and Co too low in energy beside many of their compounds, so one that has been made can seem unstable, most of all where that element is among its competing phases. In our tests, the formation energies of CoSb, Co₂P, Zr₂Co, HfCo₂, FeGe, FeSi and Cr₃Si lay about 0.1 to 0.2 eV per atom above measured ones, but those of Pt's alloys with Cr or Fe (CrPt₃, FePt, FePt₃ and Fe₃Pt) lay about as far below.", "r²SCAN can give a metal moments that are too large, or that the real one lacks, and can choose the wrong order."], "values": {"formation_energy_eV_per_atom": -0.261, "energy_above_hull_meV_per_atom": 69, "cohesive_energy_eV_per_atom": 5.35, "band_gap_eV": 0.0, "states_at_fermi_level_per_eV_per_atom": 0.36, "unenhanced_sommerfeld_coefficient_mJ_per_K2_per_mol_of_atoms": 0.84, "density_g_per_cm3": 6.25, "volume_Å3_per_atom": 8.84, "magnetic_order": "antiferromagnetic", "kind_of_order_is_decided_in_this_method": true, "net_moment_μB_per_formula_unit": 0.0, "dimensions_of_bonding": 3, "is_polar": false, "nearest_neighbours_Å": {"B–B": 1.77, "Co–B": 2.1, "Al–B": 2.32}, "neighbours": {"Co": "6 B (4 at 2.10 and 2 at 2.13 Å), 4 Al at 2.58 Å and 4 Co (2 at 2.67 and 2 at 2.76 Å)", "Al": "2 B at 2.32 Å (180° apart), 8 Co at 2.58 Å and 4 Al (2 at 2.67 and 2 at 2.95 Å)", "B": "2 B at 1.77 Å (113° apart), 6 Co (4 at 2.10 and 2 at 2.13 Å) and 1 Al at 2.32 Å"}, "lowest_mixture_of_other_formulas": [{"formula": "CoAl", "space_group": "Pm-3m", "share_of_atoms": 0.4, "formation_energy_eV_per_atom": -0.537, "structure_is_from": "the Materials Project"}, {"formula": "CoB", "space_group": "Pnma", "share_of_atoms": 0.4, "formation_energy_eV_per_atom": -0.287, "structure_is_from": "the Materials Project"}, {"formula": "B", "share_of_atoms": 0.2}], "energy_above_that_mixture_meV_per_atom": 69}, "structure": {"cell": {"a": 2.952, "b": 11.223, "c": 2.669}, "sites": [["Co", "4i", 0, 0.1459, 0], ["Al", "2c", 0.5, 0, 0.5], ["B", "4j", 0, 0.2932, 0.5]], "relaxed_in": "r²SCAN", "before_relaxation": {"source": "a calculated one from the Open Quantum Materials Database", "space_group": "Cmmm", "cell": {"a": 2.958, "b": 11.335, "c": 2.692}, "sites": [["Co", "4i", 0, 0.1457, 0], ["Al", "2c", 0.5, 0, 0.5], ["B", "4j", 0, 0.2928, 0.5]]}}, "notes_on_the_results": {"notes": ["The formation energy is relative to ferromagnetic fcc Co (lower in r²SCAN than its usual form), fcc Al and α-rhombohedral B.", "The relaxed crystal is itself among the listed phases, one built by analogy with a form of Fe₂AlB₂."]}, "run_times": {"relaxation_and_ground_state": ["The learned potential PET-OMat, first guess at the structure, which DFT may not use (5 atoms): 9 s on 4 vCPUs (Intel Xeon).", "r²SCAN single point, 23 runs: from 5 s (5 atoms, 224 k-points, spin-polarised) to 41 s (20 atoms, 300 k-points, spin-polarised, light settings) on 4 vCPUs, summing to 5.5 min.", "r²SCAN single point (10 atoms, 640 k-points, spin-polarised, light settings): 6 s on 16 vCPUs (AMD EPYC).", "r²SCAN relaxation, 3 runs (spin-polarised): from 20 s (5 atoms, 880 k-points, 5 steps) to 24 s (10 atoms, 432 k-points, 7 steps) on 4 vCPUs (Intel Xeon), summing to 68 s.", "r²SCAN relaxation, 2 runs (10 atoms, spin-polarised): 4 s (432 k-points, 6 steps) and 4 s (980 k-points, 4 steps) on one H100 GPU.", "r²SCAN single point with band energies (10 atoms, 972 k-points, bands at 616 k-points, spin-polarised): 28 s on 4 vCPUs (AMD EPYC 9R05).", "Together these used 30 vCPU-minutes and 8 s of an H100."]}}